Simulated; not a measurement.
{"formula": "BaMg2N2", "space_group": "I4/mmm", "property": "band gap", "method": {"name": "HSE06, without phonons or spin–orbit coupling, but for the values that name the coupling", "program": "dft", "known_error": "In our tests on 150 semiconductors to which it gave 1 to 4 eV, HSE06 missed the measured gap by 0.3 eV on average, and was up to about 1 eV too narrow in ionic ones."}, "notes": ["HSE06's band edges were sought on its k-mesh, at points where the ground state's bands lie at or near their edges, and where its own levels pointed to a narrower gap. So a place that symmetry doesn't fix is usually taken from those bands, and is only rough.", "Coordinates of k are in the reciprocal axes of the conventional cell."], "caution": "The crystal's structure or ground state is in some doubt; see the notes after the results.", "structure": {"cell": {"a": 3.701, "c": 11.538}, "sites": [["Ba", "2a", 0, 0, 0], ["Mg", "4d", 0, 0.5, 0.25], ["N", "4e", 0, 0, 0.3385]], "relaxed_in": "r²SCAN", "starting_structure": "a calculated one from the Alexandria database"}, "values": {"band_gap_eV": 2.43, "gap_type": "indirect", "valence_top_at": "near k = (0.27, 0.26, 0)", "conduction_bottom_at": "zone-boundary point k = (0, 0, 1)", "least_direct_gap_eV": 2.82, "least_direct_gap_at": "Γ", "band_gap_with_spin_orbit_eV": 2.43}, "ground_state": {"method": "r²SCAN", "program": "dft", "energy_above_hull_meV_per_atom": 59, "band_gap_eV": 1.77, "magnetic_order": "none"}, "notes_on_the_results": {"notes": ["Spin–orbit coupling doesn't change the gap in r²SCAN on this structure, and so is taken not to change HSE06's.", "The remaining notes are on the crystal's structure and ground state.", "The crystal's relaxation moved far from the starting structure.", "The crystal's relaxation began in space group C2/m with 5 atoms in the primitive cell, and ended within 0.03 Å of the higher symmetry of space group I4/mmm."]}, "run_times": {"this_property": ["HSE06 single point with band energies (5 atoms, 120 k-points, bands at 1 k-point): 7 s on 16 vCPUs (AMD EPYC).", "r²SCAN+SOC single point with band energies (5 atoms, 120 k-points, with a search for the band edges over many further k-points): 10 s on 16 vCPUs (AMD EPYC).", "Together these used 4.5 vCPU-minutes.", "Of these, the runs added for a study of the band edges with spin–orbit coupling (methods run: r²SCAN+SOC) used 2.7 vCPU-minutes.", "A calculation may also rest on runs that weren't added for it."]}}